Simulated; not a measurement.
{"property": "how strain changes a hop's barrier", "host": "polar Hf0.5Zr0.5O2 with its cations ordered", "formula": "HfZrO4", "defect": "an interstitial C", "symbol": "C_i", "method": "Plane-wave PAW DFT, in a supercell of 144 sites with one k-point away from Γ, Gaussian smearing of 0.01 eV and no symmetry, at 0 K and without vibrations, dispersion or spin–orbit coupling. The starts are the lowest form and the highest saddle of the lowest path for long-range travel that a search with elastic bands had found in r²SCAN, without strain and with an older build. r²SCAN relaxed the atoms to 0.005 eV/Å without strain, and to 0.01 at each strain of the series. The saddle, to twice those forces, came from a minimum-mode search that tested its curvature and order once but not its ends, and was mostly followed by relaxations across that mode and our own Newton steps along it. HSE06 and PBEsol each moved the atoms again, without strain. Each method has its own lattice and elastic constants, and its cutoff's middle is 570 eV in r²SCAN, 510 eV in HSE06 and 510 eV in PBEsol. Each relaxed cell was searched for lower electronic states. A strained one starts from the unstrained structure and magnetic order, so another form may come lower under strain. Dipoles come from the stress less the perfect supercell's, averaged over the defect's own symmetry. Charged formation energies have Kumagai and Oba's correction, with r²SCAN's static permittivity and its slope in the strain. Their dipoles take the band edge's own slope, in place of the program's estimated offset. A barrier is a plain difference of energies.", "known_error": "This kind missed its check against measurements. The main methods missed five measured migration volumes, all small, by 93% of their mean size on average. Only one was in a host with a gap, germanium, where r²SCAN has the right sign but over twice the size. No saddle's anisotropy was checked. A migration volume can depend on the supercell's size, mostly in oxides and Ge. In r²SCAN a larger supercell changed 13 of 77 migration volumes by over 10% and 0.5 Å³, with a median of 19% among those. Ten of them were among the 32 in oxides, and two among the five in Ge.", "definitions": "Strain and stress are positive in tension. The conventional cell's a lies along x and its b in the plane of x and y, and tensors are listed as xx, yy, zz, yz, xz and xy. The elastic dipole is minus the formation energy's slope in the strain, with the atoms' chemical potentials fixed. The relaxation volume is that energy's slope in the pressure, where 1 Å³ is 6.24 meV/GPa. It's the crystal's change of volume at a fixed number of sites. An atom's listed neighbours are only its nearest, and may leave out bonds that are over about a tenth longer. A charged defect's values depend on where its electrons go, and have the Fermi level tied to the valence band's top unless they name the conduction band. Where a strain splits either edge, dipoles and slopes take its mean. The barrier is the saddle's energy over the lowest form's, which needn't lie beside it, and leaves out the defect's formation. The migration dipole is the saddle's less the mean over the lowest form's orientations, and a positive migration volume means that pressure raises the barrier. Under biaxial strain the crystal is a film on the named plane with a free face, and under uniaxial stress a bar along the named direction with free sides, both by linear elasticity.", "notes": ["Another saddle on the path lay within 0.15 eV of this one, and could become the highest under strain.", "Another form lay within 0.15 eV of the lowest, and could fall below it under strain.", "This charge needn't be the stable one at a given Fermi level.", "Without strain, one such path runs only along one line, or any equivalent one, and the search found none as low that spreads further.", "In r²SCAN the correction for the charge's images gives +3 Å³ of the relaxation volume of the saddle, which is less sure for that."], "host_crystal": {"space_group": "Pc", "a_b_c_Å": {"r²SCAN": [5.265, 5.051, 5.078], "HSE06": [5.256, 5.046, 5.072], "PBEsol": [5.242, 5.034, 5.056]}, "β_in_r²SCAN_degrees": 90.2, "volume_per_atom_Å3": {"r²SCAN": 11.25, "HSE06": 11.21, "PBEsol": 11.12}, "bulk_modulus_GPa": {"r²SCAN": 214, "HSE06": 215, "PBEsol": 215}, "elastic_constants_in_r²SCAN_GPa": {"C11": 374, "C12": 143, "C13": 108, "C15": -1, "C22": 404, "C23": 130, "C25": 3, "C33": 395, "C35": 2, "C44": 92, "C46": -2, "C55": 89, "C66": 130}, "band_gap_eV": {"r²SCAN": 4.47, "HSE06": 5.63, "PBEsol": 3.93}, "gap_under_pressure_meV_per_GPa": {"r²SCAN": 13.0, "HSE06": 10.9, "PBEsol": 14.0}}, "lowest_form": {"charge": 4, "net_spin_μB": 0, "structure_in_r²SCAN": {"point_group_within_0.1_Å": "1", "in_words": "One C lies between the sites, with 3 O at 1.28 Å. The host's other largest moves are O by 0.54 Å, O by 0.41 Å, Zr by 0.39 Å and Hf by 0.38 Å.", "nearest_atoms_Å": ["C 0.00 0.00 0.00", "O 0.92 -0.84 0.27", "O 0.33 1.17 -0.40", "O -1.23 -0.34 0.10", "Zr -1.22 0.78 -2.05", "Hf 2.20 0.87 1.02"]}, "Bader_charges_and_volumes_in_r²SCAN": "C +2.34 e and 2.4 Å³; the perfect host's Hf +2.73 e and 9.8 Å³; the perfect host's O -1.36 e and 12.0 Å³; the perfect host's Zr +2.70 e and 9.9 Å³", "elastic_dipole_eV": {"r²SCAN": [26.6, 10.8, 16.8, -5.1, 2.6, 0.0], "HSE06": [27.6, 11.8, 18.4, -5.0, 2.5, 0.3], "PBEsol": [25.2, 9.9, 15.1, -5.1, 2.1, -0.2]}, "relaxation_volume_Å3": {"r²SCAN": 13.9, "HSE06": 14.8, "PBEsol": 12.6}, "relaxation_volume_with_the_Fermi_level_at_the_conduction_band_Å3": {"r²SCAN": 22.2, "HSE06": 21.8, "PBEsol": 21.5}}, "saddle": {"charge": 4, "net_spin_μB": 0, "structure_in_r²SCAN": {"point_group_within_0.1_Å": "1", "in_words": "One C lies between the sites, with 3 O at 1.30 to 1.32 Å. The host's other largest moves are O by 0.85 Å, O by 0.51 Å, O by 0.45 Å and Zr by 0.41 Å.", "nearest_atoms_Å": ["C 0.00 0.00 0.00", "O 1.16 0.21 -0.55", "O -0.30 -1.06 0.70", "O -0.96 0.72 -0.55", "Zr 0.64 2.35 -0.09"]}, "Bader_charges_and_volumes_in_r²SCAN": "C +2.22 e and 2.3 Å³", "elastic_dipole_eV": {"r²SCAN": [21.9, 8.5, 11.1, 4.0, 7.5, 6.0], "HSE06": [22.9, 9.6, 13.0, 4.3, 7.4, 5.7], "PBEsol": [21.4, 8.0, 10.1, 4.1, 7.1, 5.8]}, "relaxation_volume_Å3": {"r²SCAN": 10.6, "HSE06": 11.6, "PBEsol": 9.8}, "relaxation_volume_with_the_Fermi_level_at_the_conduction_band_Å3": {"r²SCAN": 18.9, "HSE06": 18.6, "PBEsol": 18.8}}, "hop": {"largest_moves_between_its_ends": "C by (-0.1, -0.6, -0.9) Å", "barrier_eV": {"r²SCAN": 1.07, "HSE06": 1.03, "PBEsol": 0.89}, "migration_dipole_eV": {"r²SCAN": [-4.6, -2.2, -5.7, 4.0, 4.9, 6.0], "HSE06": [-4.7, -2.1, -5.3, 4.3, 4.9, 5.7], "PBEsol": [-3.7, -1.8, -5.0, 4.1, 5.0, 5.8]}, "migration_volume_Å3": {"r²SCAN": -3.2, "HSE06": -3.2, "PBEsol": -2.7}, "slopes_of_the_barrier": {"meV_per_%_of_biaxial_strain": {"(0 0 1)": {"r²SCAN": 34, "HSE06": 37, "PBEsol": 22}}, "meV_per_%_of_strain_under_uniaxial_stress": {"[1 0 0]": {"r²SCAN": 28, "HSE06": 32, "PBEsol": 20}}}, "classical_rates_with_an_assumed_prefactor_of_1e13_per_s": {"at_400_°C": {"log10_of_hops_per_s": {"r²SCAN": 5.0, "HSE06": 5.3, "PBEsol": 6.4}, "factor_at_1_GPa_of_pressure": {"r²SCAN": 1.4, "HSE06": 1.4, "PBEsol": 1.3}, "range_of_the_methods_in_decades": 1.4}}}, "agreement_of_the_methods": "Each of the defect's volumes and slopes has 3 methods. Of the 7 that aren't close to zero, they agree on every sign, and their range is a median 16% of the largest size.", "series_in_r²SCAN": {"hydrostatic_pressure": {"volume_change_%": [-1.5, 0.0, 1.5], "pressure_GPa": [3.35, 0.0, -3.07], "lowest_form": {"mean_distance_from_C_to_its_3_nearest_O_Å": [1.278, 1.279, 1.279]}, "saddle": {"mean_distance_from_C_to_its_3_nearest_O_Å": [1.308, 1.31, 1.312]}, "barrier_eV": [1.004, 1.067, 1.135]}, "biaxial_strain_on_(0 0 1)": {"strain_%": [-2.0, -1.0, 0.0, 1.0, 2.0], "stress_GPa": [-10.07, -4.84, 0.0, 4.34, 8.03], "volume_change_per_unit_strain": 1.4, "lowest_form": {"mean_distance_from_C_to_its_3_nearest_O_Å": [1.277, 1.278, 1.279, 1.279, 1.28]}, "saddle": {"mean_distance_from_C_to_its_3_nearest_O_Å": [1.305, 1.308, 1.31, 1.312, 1.313]}, "barrier_eV": [1.005, 1.036, 1.067, 1.104, 1.146]}, "uniaxial_stress_along_[1 0 0]": {"strain_%": [-1.0, 0.0, 1.0], "stress_GPa": [-3.23, 0.0, 3.01], "volume_change_per_unit_strain": 0.53, "lowest_form": {"mean_distance_from_C_to_its_3_nearest_O_Å": [1.278, 1.279, 1.279]}, "saddle": {"mean_distance_from_C_to_its_3_nearest_O_Å": [1.309, 1.31, 1.311]}, "barrier_eV": [1.043, 1.067, 1.099]}}, "run_times": ["r²SCAN relaxation and search for lower states of the perfect supercell, in the DFT code (144 atoms): 185 s on 8 vCPUs (AMD EPYC).", "r²SCAN relaxation and search for lower states, in the DFT code (145 atoms): 205 s on 8 vCPUs (AMD EPYC).", "r²SCAN relaxations and searches for lower states under strain of the perfect supercell, in the DFT code, 3 runs (144 atoms): 378 to 863 s each on 8 vCPUs (AMD EPYC).", "r²SCAN relaxations and searches for lower states under strain, in the DFT code (145 atoms): 1,552 s on 8 vCPUs (AMD EPYC).", "r²SCAN saddle search and search for lower states, in the DFT code (145 atoms): 799 s on 8 vCPUs (AMD EPYC).", "r²SCAN saddle searches and searches for lower states under strain, in the DFT code (145 atoms): 1,820 s on 8 vCPUs (AMD EPYC).", "HSE06 relaxation and search for lower states of the perfect supercell, in the DFT code (144 atoms): 38 s on one H100.", "HSE06 relaxation and search for lower states, in the DFT code (145 atoms): 42 s on one H200.", "HSE06 saddle search and search for lower states, in the DFT code (145 atoms): 48 s on one H200.", "PBEsol relaxation and search for lower states of the perfect supercell, in the DFT code (144 atoms): 92 s on 8 vCPUs (AMD EPYC).", "PBEsol relaxation and search for lower states, in the DFT code (145 atoms): 130 s on 8 vCPUs (AMD EPYC).", "PBEsol saddle search and search for lower states, in the DFT code (145 atoms): 162 s on 8 vCPUs (AMD EPYC)."]}